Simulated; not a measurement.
{"formula": "BN", "space_group": "P6_3mc", "property": "point defect", "of": {"defect": "C on N's site"}, "method": {"name": "r²SCAN supercell at one k-point, searched from several starting structures in PBEsol, corrected for its size, and set against HSE06's band edges", "program": "VASP 6.6.1, with our DFT code for the band edges and the permittivity, and pydefect 0.10.1 for the correction", "known_error": "Twenty-four acceptors' levels were 0.26 eV from measured ones on average, and mostly too deep; formation energies were 0.5 eV off for Schottky and Frenkel pairs, nearly all in halides, and a like calculation of neutral oxygen vacancies was 0.8 eV off."}, "notes": ["Charges from +1 to −1 were calculated, in a supercell of 128 atoms whose images lie 9.8 Å apart. There, at one mean-value k-point, away from Γ, VASP relaxed nine defect structures with PBEsol, and then, with r²SCAN, the best at each charge that the defect held. A relaxation stops, often at its first step in the second functional, once it is predicted to gain under 4 meV more in the first or 8 meV in the second, and that gain is counted. One that runs out of steps may have up to 50 meV left. The size correction (after Kumagai and Oba) uses a static permittivity of 6.7 to 7.2 by axis.", "The remaining notes are on the crystal's structure and ground state.", "The gap in r²SCAN is typically 20 to 30% too narrow, by our tests."], "caution": "Some of these results are doubtful; see the notes after them.", "structure": {"cell": {"a": 2.544, "c": 4.208}, "sites": [["B", "2b", "1/3", "2/3", 0], ["N", "2b", "1/3", "2/3", 0.3746]], "relaxed_in": "r²SCAN", "starting_structure": "a calculated one from the Materials Project"}, "values": {"host_band_gap_eV": 6.53, "stable_charges": [0, -1], "transition_levels": [{"charges": "0/-1", "above_valence_band_eV": 1.18, "below_conduction_band_eV": 5.36}], "formation_energy_with_fermi_level_at_valence_band_top_eV": {"+1": 2.74, "0": 2.34, "-1": 3.52}, "formation_energy_with_fermi_level_in_mid_gap_eV": 0.25, "growth_for_these_energies": {"favours_the_defect": "most", "chemical_potentials_from_elements_at_0_K_eV": {"C": 0.0, "N": -2.44}, "in_equilibrium_with": ["elemental C", "solid B₄C from the Materials Project"]}, "unpaired_electrons": {"0": 1, "-1": 0}, "capture_of_a_carrier": {"charge_before": 0, "captures": "electron", "zero_phonon_line_eV": 5.36, "relaxation_energy_eV": 0.33, "mean_phonon_energy_meV": 135, "huang_rhys_factor": 2.4, "classical_barrier_to_nonradiative_capture_eV": 19.16, "emission_peak_if_radiative_eV": 5.03, "emission_width_at_300_K_eV": 0.5}}, "ground_state": {"method": "r²SCAN", "program": "our DFT code", "energy_above_hull_meV_per_atom": 78, "magnetic_order": "none"}, "notes_on_the_results": {"notes": ["Aligned by the mean electrostatic potential, HSE06's valence-band top lies 0.69 eV below r²SCAN's, and its conduction-band bottom 0.12 eV above r²SCAN's, whose gap is 5.72 eV with the supercell's settings. Unless it is said below, a deep level stays put while those edges move, so its depth changes by that edge's shift.", "No positive state was found to be stable in the gap (though the crossing (+1/0) lies only 0.40 eV inside the valence band).", "At a charge of −1, it has 4 B at 1.56 Å, where N had 4 B at 1.56 Å. At a charge of 0, with one unpaired electron, it has 4 B at 1.55 to 1.61 Å, where N had 4 B at 1.56 Å.", "At a charge of 0 the defect can capture an electron from the conduction-band bottom, which frees 5.36 eV. The atoms then move, by 0.3 amu^½ Å in mass-weighted distance, and give 0.33 eV to phonons, so the emission peaks at 5.03 eV. Of that relaxation, 0.14 eV is the correction for the cell's size, mostly for the ions' polarisation beyond it. The motion and its forces are only those within the cell. By the forces that set off that motion, the phonons' mean energy is 135 meV, and so the Huang–Rhys factor is 2.4. That makes the band 0.50 eV wide at half its height in the cold, and 0.50 eV at 300 K. The two states' parabolas cross 19.2 eV up, which is the classical barrier to capture without light. Any error in HSE06's gap passes into these energies. Stiff modes rule the phonons' mean energy, so the Huang–Rhys factor is a lower bound. In our tests in GaN, this method's emission peaks were 0.15 to 0.9 eV too low.", "N₂ is taken as no richer than at 1000 K and 1 bar, and all else is at 0 K. With the Fermi level less than 3.02 eV below the conduction-band bottom its energy is below zero, so it would form until it had pushed the Fermi level back.", "At a charge of +1, where it isn't stable, the last carriers may be the band's own, which only so small a cell holds near the defect. Only the nearest neighbours are listed, so longer bonds may be left out. HSE06 often makes so wide a gap too narrow, by a few tenths of an eV or, in the widest, by over 2 eV, so levels may lie further from one edge or both than is given, and one just inside the true gap may be missed. The edges' error also passes into the formation energies of charged states, and of those with a shallow or localised carrier.", "The remaining notes are on the crystal's structure and ground state.", "The crystal lies 78 meV per atom above another structure of this formula, a measured one (COD 9008997) in space group P6_3/mmc, whose strongest bonds, judged by their lengths, form layers."]}, "run_times": {"this_property": ["Our DFT code, r²SCAN single point (4 atoms, 486 k-points): 4 s on 4 vCPUs (AMD EPYC).", "Our DFT code, HSE06 single point with band energies, 2 runs (4 atoms, 320 k-points, bands at 1 k-point): 5 to 6 s each on 16 vCPUs (AMD EPYC).", "Our DFT code, r²SCAN single point with band energies (4 atoms, 1,008 k-points, bands at 4 k-points): 5 s on 4 vCPUs (AMD EPYC).", "Our DFT code, r²SCAN DFPT Γ-point phonons, permittivity and Born charges with their ground state (4 atoms, 486 k-points, further k-points of its own for the field's response): 9 s on 4 vCPUs (AMD EPYC).", "pydefect, finite-size charge corrections, 18 runs: 2 to 4 s each on 4 vCPUs (AMD EPYC), summing to 47 s.", "Its runs, timed or not, include those on the perfect crystal, and any on an element, but not those behind its hull of competing phases."]}}